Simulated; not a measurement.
{"material": "amorphous LaPO₄ on 4H-SiC", "family": "amorphous insulators on GaN and silicon carbide", "design": {"channel": "4H-SiC", "host": "La", "guest": "P", "share": 0.5, "nitrogen": 0}, "what": "one cell of amorphous LaPO₄", "formula": "La17O68P17", "method": "Quenched from the melt with the learned potential PET-MAD, which also gave the vibrations, and relaxed with its cell in r²SCAN (our DFT code). The gap with vibrations is from one snapshot, so its difference from the gap at rest is noisy. A gap is at Γ. It passes over one filled level for every 20 anions, and up to as many empty ones that are spread over fewer than ten atoms. The optical permittivity is from r²SCAN in VASP.", "check_against_measurements": {"summary": "Barriers for holes were compared with 18 photoemission values from three groups, mostly of simple oxides on GaN. A change of insulator within one group's values was 0.63 eV off, against 1.03 eV for predicting no change, but among the metal oxides alone it was hardly better than predicting no change. Barriers for electrons failed the same check (1.6 eV off, no better than no change), and oxynitrides, the interface's own dipole and the other properties are unchecked.", "properties": {"barrier for holes": {"bar": "missed, with an error in a change of 0.63 eV, where 0.5 was allowed and predicting no change gives 1.03", "least_change_taken_as_resolved": "0.65 eV"}}, "failed": {"barrier for electrons": "an error in a change of 1.63 eV, against a bar of 0.50 and 1.60 for predicting no change"}}, "known_limit": "Against 12 measured cases on GaN and SiC, ten of this method's conduction edges were within about 0.8 eV, as often high as low. MgO's was about 3 eV too low, and that of an oxide of Al and Ti 1.5 eV too high. So a change in the barrier for electrons between insulators was no better than predicting none.", "caveats": ["By our own rule, a cell is partly crystallised if its cations' strongest Bragg peak is over half a perfect crystal's. Glassy ones have 0.15 to 0.4 of it, and some lie between.", "The hybrid's gaps of these glasses can miss those of real films by about 2 eV either way. Silica's is 9.9 eV against a measured 8.9 (Afanas'ev and Stesmans, 2000), and MgO's barriers on GaN are 2.3 eV for holes and 0.1 for electrons, against a measured 1.2 and 2.8 (Supardan and colleagues, 2019)."], "quench_ps": 13.8, "partly_crystallised": false, "density_g_cm3": 4.439, "optical_permittivity_zz": 3.061, "gap_ev": {"r2scan": 4.93, "hse06": 6.213, "dielectric_dependent_pbe0": 7.728, "dielectric_dependent_pbe0_with_vibrations": 7.398}, "cations": {"La": {"anions_around": 7.647, "median_bond_angstrom": 2.535}, "P": {"anions_around": 4.0, "median_bond_angstrom": 1.536}}, "largest_force_left_ev_angstrom": 0.05, "structure_from_learned_potential": {"lattice_angstrom": [[11.331, 0.0, 0.0], [0.0, 11.331, 0.0], [0.0, 0.0, 11.331]], "sites_fractional": [["O", 0.0678, 0.7705, 0.3286], ["O", 0.8123, 0.3472, 0.882], ["O", 0.9522, 0.144, 0.8453], ["O", 0.1521, 0.5699, 0.0872], ["P", 0.2172, 0.4513, 0.0143], ["P", 0.2637, 0.7591, 0.6103], ["O", 0.4395, 0.2577, 0.3754], ["P", 0.9288, 0.9022, 0.5672], ["O", 0.0999, 0.0286, 0.0103], ["O", 0.4005, 0.7272, 0.625], ["La", 0.3483, 0.0961, 0.6917], ["O", 0.8556, 0.8075, 0.5016], ["P", 0.035, 0.6225, 0.0251], ["O", 0.7639, 0.5554, 0.5328], ["O", 0.6373, 0.3996, 0.2953], ["La", 0.1293, 0.8897, 0.8347], ["La", 0.1016, 0.5786, 0.3274], ["P", 0.5116, 0.7888, 0.6808], ["O", 0.1616, 0.2264, 0.1504], ["La", 0.4204, 0.4522, 0.278], ["O", 0.9928, 0.5305, 0.5248], ["P", 0.0395, 0.1931, 0.7527], ["O", 0.5239, 0.6242, 0.3552], ["La", 0.5057, 0.9003, 0.9355], ["O", 0.9841, 0.5166, 0.9584], ["O", 0.3095, 0.6509, 0.2319], ["O", 0.8151, 0.7417, 0.903], ["O", 0.3444, 0.2893, 0.6315], ["O", 0.5975, 0.4799, 0.0962], ["O", 0.7642, 0.3174, 0.1294], ["O", 0.962, 0.6656, 0.1276], ["O", 0.3805, 0.7166, 0.0189], ["O", 0.8976, 0.111, 0.0795], ["La", 0.4787, 0.5242, 0.9095], ["O", 0.8376, 0.9999, 0.5983], ["O", 0.6145, 0.7762, 0.5959], ["O", 0.4478, 0.8357, 0.3967], ["O", 0.724, 0.89, 0.0484], ["O", 0.3404, 0.4433, 0.0751], ["O", 0.6293, 0.1313, 0.9322], ["P", 0.6432, 0.3697, 0.1605], ["P", 0.1244, 0.2963, 0.261], ["La", 0.9647, 0.3124, 0.0218], ["La", 0.6713, 0.0944, 0.1497], ["O", 0.4894, 0.0102, 0.0901], ["O", 0.2511, 0.8941, 0.612], ["O", 0.248, 0.5043, 0.8904], ["P", 0.5285, 0.7533, 0.3276], ["O", 0.7276, 0.3548, 0.6882], ["La", 0.303, 0.0797, 0.0803], ["P", 0.3601, 0.4229, 0.6118], ["O", 0.4246, 0.0695, 0.496], ["O", 0.8822, 0.5077, 0.7415], ["O", 0.9675, 0.2135, 0.6395], ["O", 0.9244, 0.9234, 0.9597], ["O", 0.7885, 0.0196, 0.3309], ["O", 0.8845, 0.581, 0.3467], ["O", 0.4902, 0.9194, 0.7048], ["P", 0.8719, 0.5103, 0.463], ["La", 0.9014, 0.1628, 0.4383], ["O", 0.2, 0.709, 0.717], ["O", 0.4909, 0.7687, 0.1902], ["O", 0.3099, 0.949, 0.8875], ["La", 0.632, 0.3607, 0.5014], ["O", 0.6545, 0.8034, 0.3281], ["O", 0.2271, 0.7115, 0.4917], ["O", 0.0751, 0.7142, 0.9358], ["O", 0.4328, 0.449, 0.4994], ["La", 0.8686, 0.7964, 0.2802], ["P", 0.3564, 0.7456, 0.1482], ["O", 0.9714, 0.8427, 0.6817], ["O", 0.5508, 0.2694, 0.1456], ["O", 0.0226, 0.9612, 0.4902], ["O", 0.7047, 0.1725, 0.5285], ["O", 0.4295, 0.4765, 0.715], ["O", 0.9889, 0.9355, 0.1765], ["P", 0.7948, 0.8687, 0.9354], ["O", 0.1381, 0.101, 0.7347], ["O", 0.6847, 0.5308, 0.8167], ["La", 0.6437, 0.9718, 0.471], ["O", 0.0193, 0.3759, 0.2225], ["P", 0.9792, 0.0058, 0.0651], ["O", 0.5395, 0.7246, 0.7964], ["O", 0.5466, 0.1736, 0.7404], ["O", 0.2851, 0.8594, 0.1645], ["O", 0.219, 0.3855, 0.3042], ["O", 0.546, 0.3348, 0.8957], ["P", 0.7753, 0.4348, 0.7871], ["La", 0.7835, 0.693, 0.6975], ["P", 0.5304, 0.2057, 0.8738], ["La", 0.0961, 0.5131, 0.7368], ["O", 0.5468, 0.0758, 0.3194], ["La", 0.2112, 0.8961, 0.3753], ["O", 0.0873, 0.3096, 0.8033], ["O", 0.0877, 0.2105, 0.3582], ["O", 0.2371, 0.478, 0.5976], ["O", 0.4051, 0.163, 0.9044], ["O", 0.323, 0.0795, 0.2999], ["La", 0.7633, 0.1473, 0.742], ["O", 0.738, 0.9324, 0.8307], ["P", 0.4299, 0.1251, 0.3709], ["O", 0.8495, 0.3774, 0.442]]}, "structure_after_r2scan": {"lattice_angstrom": [[11.379, -0.174, 0.154], [-0.174, 11.487, 0.086], [0.154, 0.086, 11.385]], "sites_fractional": [["O", 0.0811, 0.7569, 0.3299], ["O", 0.7855, 0.3824, 0.9047], ["O", 0.9371, 0.1579, 0.8454], ["O", 0.1491, 0.5702, 0.0954], ["P", 0.2253, 0.4702, 0.0402], ["P", 0.2705, 0.7691, 0.6262], ["O", 0.4, 0.2559, 0.3682], ["P", 0.9346, 0.9036, 0.5579], ["O", 0.0908, 0.0287, 0.0177], ["O", 0.4058, 0.7405, 0.6301], ["La", 0.3471, 0.1014, 0.698], ["O", 0.8744, 0.7969, 0.4999], ["P", 0.0304, 0.6135, 0.0236], ["O", 0.774, 0.5502, 0.5312], ["O", 0.628, 0.3852, 0.3046], ["La", 0.1249, 0.8897, 0.8407], ["La", 0.1343, 0.5803, 0.3843], ["P", 0.5186, 0.7987, 0.6848], ["O", 0.1506, 0.3533, 0.0764], ["La", 0.4275, 0.4535, 0.2931], ["O", 0.9964, 0.5184, 0.5469], ["P", 0.0345, 0.1929, 0.7508], ["O", 0.5286, 0.6284, 0.3605], ["La", 0.4976, 0.8914, 0.9406], ["O", 0.9929, 0.5005, 0.9656], ["O", 0.314, 0.6461, 0.2453], ["O", 0.806, 0.7407, 0.8998], ["O", 0.3289, 0.2951, 0.6441], ["O", 0.5979, 0.4748, 0.1086], ["O", 0.7531, 0.3076, 0.139], ["O", 0.95, 0.6572, 0.1171], ["O", 0.3828, 0.7063, 0.0286], ["O", 0.886, 0.0995, 0.0783], ["La", 0.4843, 0.5252, 0.9061], ["O", 0.8347, 0.9913, 0.5776], ["O", 0.6198, 0.7893, 0.5964], ["O", 0.4588, 0.838, 0.3974], ["O", 0.7108, 0.8918, 0.0352], ["O", 0.3443, 0.4615, 0.0927], ["O", 0.6356, 0.1444, 0.9213], ["P", 0.6328, 0.3611, 0.1681], ["P", 0.1301, 0.306, 0.217], ["La", 0.9251, 0.3031, 0.0146], ["La", 0.664, 0.0915, 0.1464], ["O", 0.4864, 0.0086, 0.0877], ["O", 0.2546, 0.9005, 0.6299], ["O", 0.2372, 0.4828, 0.9096], ["P", 0.5366, 0.7558, 0.3282], ["O", 0.7566, 0.3491, 0.6957], ["La", 0.3034, 0.0722, 0.0805], ["P", 0.352, 0.425, 0.616], ["O", 0.42, 0.0769, 0.5001], ["O", 0.8832, 0.5239, 0.7559], ["O", 0.9733, 0.1933, 0.6325], ["O", 0.9195, 0.9192, 0.9565], ["O", 0.7787, 0.0447, 0.3261], ["O", 0.9184, 0.5639, 0.3559], ["O", 0.4964, 0.9257, 0.7133], ["P", 0.8847, 0.5001, 0.4731], ["La", 0.8981, 0.1628, 0.4235], ["O", 0.2065, 0.7102, 0.7301], ["O", 0.4948, 0.7673, 0.1929], ["O", 0.3036, 0.9459, 0.9009], ["La", 0.6425, 0.3589, 0.5191], ["O", 0.6635, 0.8066, 0.3233], ["O", 0.2327, 0.7231, 0.5085], ["O", 0.0757, 0.6997, 0.9302], ["O", 0.4444, 0.4405, 0.5136], ["La", 0.8823, 0.7635, 0.2844], ["P", 0.3605, 0.7393, 0.157], ["O", 0.9766, 0.8578, 0.677], ["O", 0.5389, 0.2657, 0.1462], ["O", 0.0282, 0.9652, 0.477], ["O", 0.7122, 0.1737, 0.5288], ["O", 0.3984, 0.4885, 0.7238], ["O", 0.9678, 0.9228, 0.1745], ["P", 0.7886, 0.8668, 0.9283], ["O", 0.1336, 0.1038, 0.7531], ["O", 0.6716, 0.5295, 0.7845], ["La", 0.6376, 0.9787, 0.4618], ["O", 0.9978, 0.3041, 0.234], ["P", 0.9674, 0.9977, 0.0658], ["O", 0.5428, 0.7287, 0.7966], ["O", 0.55, 0.1911, 0.7311], ["O", 0.2898, 0.8498, 0.1689], ["O", 0.1951, 0.3963, 0.2894], ["O", 0.5351, 0.3389, 0.8937], ["P", 0.7741, 0.4441, 0.7879], ["La", 0.785, 0.7003, 0.6926], ["P", 0.5341, 0.2112, 0.8663], ["La", 0.0983, 0.5131, 0.7469], ["O", 0.5453, 0.0993, 0.3241], ["La", 0.2179, 0.8921, 0.3785], ["O", 0.0781, 0.3141, 0.7891], ["O", 0.1781, 0.1869, 0.2138], ["O", 0.2352, 0.4802, 0.5783], ["O", 0.4124, 0.155, 0.8996], ["O", 0.3306, 0.0561, 0.3025], ["La", 0.7628, 0.1318, 0.729], ["O", 0.7443, 0.9293, 0.8192], ["P", 0.4212, 0.1274, 0.3724], ["O", 0.8566, 0.3709, 0.4514]]}, "run_times": ["r²SCAN and HSE06 on the channel's crystal in our DFT code (8 atoms): 8 s on 16 vCPUs (Intel Xeon).", "melt, quench and vibrations of the glass with PET-MAD, 6 runs (102 atoms): 2,076 to 2,611 s each on 4 vCPUs (AMD EPYC).", "r²SCAN relaxation of the glass in our DFT code, 6 runs (102 atoms): 250 to 768 s each on 16 vCPUs (AMD EPYC, Intel Xeon).", "levels of the glass in our DFT code, once with HSE06 and twice with dielectric-dependent PBE0, 6 runs (102 atoms): 249 to 305 s each on 16 vCPUs (AMD EPYC).", "melt and quench of the insulator on the channel with PET-MAD, 10 runs (276 atoms): 1,355 to 2,078 s each on 16 vCPUs (AMD EPYC).", "r²SCAN relaxation of the stack in our DFT code, 10 runs (372 atoms): 256 to 1,063 s each on 16 vCPUs (AMD EPYC, Intel Xeon)."]}